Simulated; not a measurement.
{"formula": "YSi2", "space_group": "I4_1/amd", "property": "phonon-limited electrical resistivity", "method": {"name": "An attempt at harmonic phonons and their coupling to the electrons by linear response in r²SCAN, without spin–orbit coupling", "program": "dft", "known_error": "In our tests, several metals that have been made had an imaginary phonon in PBEsol, and of the 48 that didn't, three had one in r²SCAN."}, "caution": "The crystal's structure or ground state is in some doubt; see the notes after the results.", "structure": {"origin_choice": 2, "cell": {"a": 3.99, "c": 14.439}, "sites": [["Y", "4a", 0, 0.75, 0.125], ["Si", "8e", 0, 0.25, 0.2925]], "relaxed_in": "r²SCAN", "starting_structure": "a calculated one from the Materials Project"}, "values": {"resistivity_300K_microohm_cm": null}, "ground_state": {"method": "r²SCAN", "program": "dft", "energy_above_hull_meV_per_atom": 78, "magnetic_order": "none"}, "notes_on_the_results": {"notes": ["No value is given. In r²SCAN it has an imaginary harmonic phonon, of 0.8i meV at q = (0.2, 0, 1) in the reciprocal axes of the cell that is given, which is small enough to be an error of the meshes or the functional. In that phonon, Si has 78% of the atoms' mean square displacement and Y 22%. That displacement is 52% in the plane of a and b and 48% along c. Of the mean square motion between Si and its nearest neighbours (Si), 2% is along the bonds and the rest across them.", "The remaining notes are on the crystal's structure and ground state.", "Learned potentials relaxed some other structures of this formula and put them higher, and DFT didn't calculate them, so one may still be lower."]}, "run_times": {"this_property": ["r²SCAN single point, 2 runs (6 atoms): 2 s (72 k-points) and 4 s (800 k-points) on 4 vCPUs (AMD EPYC).", "r²SCAN relaxation (6 atoms, 400 k-points, 2 steps): 6 s on 4 vCPUs (AMD EPYC).", "r²SCAN DFPT electron–phonon coupling with its ground state, Boltzmann resistivity and Eliashberg equations, stopped early after an imaginary phonon, 2 runs (6 atoms): 10 min (243 k-points, 9-point q-mesh) and 14 min (200 k-points, 25-point q-mesh) on 16 vCPUs (AMD EPYC).", "Together these used 6.4 vCPU-hours."]}}